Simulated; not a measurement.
{"series": "The Si adatom on W5Si3 (W5Si3 type)", "what_changes": "the face", "about": "These values are gathered from the members' own records, and the series may have further members that aren't given here. A pair of members is compared in the methods that have both. The methods disagree on it if two put it in opposite orders, each by more than any stated margin, and it's otherwise too close to tell if one is within that margin. Signs are counted likewise. A percentage is null where the mean size is within the margin. Agreement between methods doesn't show that they're right.", "quantities": [{"quantity": "its migration barrier in the easiest direction, in eV", "methods_and_checks": ["Plane-wave DFT, on the structures of each member's meta-GGA, which began from a learned potential's search. PBEsol and RPBE are single points. A migration barrier is the highest saddle of the lowest route found on which the defect advances without end, over the lowest form that has the same atoms, which needn't lie on that route. The faces are bare and relaxed, and are ideal cuts unless a note says otherwise. A plane's energy here is the mean of an ideal cut's two sides, so a single face of another plane can be lower. This method missed its lab check. The main method differed from 11 measured barriers of a metal's own adatom, on faces of Al, Cu, Ir, Rh and W, by 22% on average (9 too high), and gave no value for 1 more. Our limit for passing is 20%. Vacancies, formation energies and compounds' faces are unchecked."], "members": [{"member": "(100)"}, {"member": "(101)"}, {"member": "(101), in a rearranged cut"}, {"member": "(110)"}, {"member": "(110), in a rearranged cut"}]}, {"quantity": "its activation energy in the easiest direction, with its effective formation from the bulk at the exact composition, in eV", "methods_and_checks": ["Plane-wave DFT, on the structures of each member's meta-GGA, which began from a learned potential's search. PBEsol and RPBE are single points. A migration barrier is the highest saddle of the lowest route found on which the defect advances without end, over the lowest form that has the same atoms, which needn't lie on that route. The faces are bare and relaxed, and are ideal cuts unless a note says otherwise. A plane's energy here is the mean of an ideal cut's two sides, so a single face of another plane can be lower. This method missed its lab check. The main method differed from 11 measured barriers of a metal's own adatom, on faces of Al, Cu, Ir, Rh and W, by 22% on average (9 too high), and gave no value for 1 more. Our limit for passing is 20%. Vacancies, formation energies and compounds' faces are unchecked."], "members": [{"member": "(100)"}, {"member": "(101), in a rearranged cut"}, {"member": "(110)"}, {"member": "(110), in a rearranged cut"}]}]}